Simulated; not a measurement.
{"material": "amorphous Hf₇₆Ti₁₃Al₁₁ oxide", "nominal_atomic_percent": {"Al": 3.74, "Hf": 25.81, "O": 66.04, "Ti": 4.41}, "how_its_cells_were_made": "The learned potential PET-MAD-S 1.6 cooled 6 melts of about 101 atoms (starting temperature 4100 to 4400 K) at 90 to 97 K/ps, with its pressure corrected to DFT's, to 45% of their starting temperature, and then to 300 K in a few ps. VASP, in r²SCAN+rVV10 without spin, then relaxed each glass's atoms and volume at 0 K. Springs kept the hot anions from pairing. So fast a quench leaves more disorder than a real glass has, and the composition may really crystallise or unmix.", "cell": "Number 2 of 6. One cell's values scatter about the glass's.", "atoms_in_the_cell": {"Al": 4, "Hf": 26, "O": 68, "Ti": 5}, "structure": {"method": "A learned potential's quench, last relaxed in r²SCAN+rVV10 by our DFT code.", "cubic_cell_side_angstrom": 10.676, "positions_angstrom": {"Al": [[0.66, 1.61, 2.31], [2.07, 8.34, 0.53], [8.1, 8.31, 5.08], [7.92, 5.97, 0.46]], "Hf": [[4.51, 8.22, 9.19], [6.55, 9.03, 2.04], [10.24, 9.15, 2.75], [1.06, 3.46, 5.26], [7.8, 9.91, 7.84], [5.99, 0.31, 10.26], [5.68, 4.71, 8.6], [6.22, 6.03, 3.4], [8.3, 3.36, 9.94], [9.58, 9.16, 10.34], [2.65, 0.96, 9.88], [5.67, 9.91, 5.22], [10.34, 6.34, 8.96], [3.56, 0.52, 2.26], [3.26, 8.21, 3.45], [0.33, 7.91, 5.49], [0.0, 1.31, 7.76], [6.41, 2.42, 2.05], [1.45, 9.0, 8.25], [1.94, 0.3, 5.33], [4.29, 1.63, 7.06], [9.02, 1.01, 4.6], [3.67, 6.64, 6.28], [3.82, 5.61, 1.11], [9.25, 4.03, 2.94], [4.14, 3.62, 4.31]], "O": [[6.88, 7.98, 3.87], [4.92, 4.86, 10.38], [7.4, 5.23, 9.58], [10.52, 7.29, 3.52], [9.92, 4.68, 10.14], [9.48, 9.35, 4.74], [8.57, 9.13, 1.61], [10.12, 0.46, 2.96], [4.52, 0.98, 8.92], [0.02, 2.77, 3.6], [9.56, 5.18, 7.51], [2.11, 6.97, 4.82], [4.76, 1.96, 3.22], [10.42, 2.67, 1.11], [3.91, 0.09, 5.72], [5.3, 4.33, 2.55], [10.66, 5.14, 1.97], [7.91, 5.15, 3.99], [9.04, 7.02, 5.75], [4.84, 5.48, 4.95], [6.84, 2.93, 8.39], [8.01, 10.45, 9.83], [8.96, 0.53, 6.81], [1.84, 1.02, 1.07], [0.82, 7.87, 9.83], [9.45, 2.22, 8.91], [0.79, 9.67, 6.48], [6.88, 6.83, 1.57], [4.01, 3.52, 8.09], [3.0, 9.3, 1.75], [0.75, 3.22, 7.26], [0.31, 1.44, 5.62], [6.46, 0.36, 1.66], [1.48, 5.29, 9.26], [2.31, 4.43, 3.83], [9.22, 8.59, 8.38], [0.34, 10.53, 9.22], [8.01, 4.31, 1.28], [3.23, 8.27, 7.58], [2.23, 0.82, 7.67], [2.89, 2.47, 5.58], [4.96, 6.51, 7.99], [5.42, 2.92, 5.76], [2.44, 5.02, 6.55], [6.85, 2.22, 0.11], [7.06, 4.72, 6.66], [2.08, 1.18, 3.48], [4.53, 6.92, 2.58], [0.5, 9.22, 1.05], [8.64, 2.93, 5.63], [1.51, 9.34, 4.09], [5.53, 9.05, 0.32], [6.25, 0.8, 6.74], [3.42, 7.17, 10.58], [2.85, 9.53, 9.8], [5.91, 9.52, 8.61], [1.65, 2.71, 9.6], [4.84, 9.75, 3.29], [10.45, 4.98, 4.75], [4.27, 1.21, 0.55], [4.43, 8.16, 5.18], [0.72, 7.25, 7.34], [7.01, 8.8, 6.34], [2.05, 6.97, 2.04], [8.03, 2.33, 3.15], [9.1, 7.14, 10.51], [2.35, 4.31, 1.1], [7.31, 10.67, 4.32]], "Ti": [[2.16, 4.08, 8.14], [1.07, 5.88, 3.18], [8.76, 5.16, 5.96], [0.79, 3.89, 0.22], [7.08, 2.77, 6.57]]}}, "density": {"method": "The volume that VASP's r²SCAN+rVV10 gave after the learned potential's quench.", "known_error": "It was 4% from the measured density (root mean square) in 45 oxide glasses and dense films.", "g_per_cm3": 8.29}, "thermal_conductivity": {"method": "Calculated by the harmonic theory of Allen and Feldman, in r²SCAN+rVV10 without spin, by our plane-wave PAW DFT code. That relaxed the cell's atoms again at its volume, to 0.003 eV/Å, and found its force constants by perturbation theory, at 500 eV and Γ. They were interpolated to 4×4×4 wavevectors, with the long-ranged forces of the Born charges. A mode's diffusivity sums its couplings to the others by the heat flux, and we gave that sum's delta function a Gaussian's standard deviation of 1.2 meV, which is four spacings of the lower half of the modes. The modes have Bose–Einstein statistics, and the structure is frozen at every temperature. Anharmonicity, the long free paths of sound waves, any electrons' heat and a film's interfaces are left out.", "known_error": "It usually reads low, and it failed its check on films. For about 55 bulk oxide glasses at room temperature, it gave a median 0.8 of the measured value, and 0.65 to 1.1 for eight in ten. About a quarter of those were measured as diffusivities, which we multiplied by our own heat capacities. For 19 oxide and nitride films the median was 0.8 too, but that range was 0.5 to 1.6, and it predicted the changes between one laboratory's films no better than assuming none. In–Zn and In–Ga–Zn oxides read 0.45 to 0.75, and no oxide of Hf or Zr could be checked. Other temperatures are nearly unchecked, and the cold values can be much lower still, as Si₃N₄'s was at 100 K.", "at_300_k_w_per_m_k": 0.883, "along_x_y_and_z_at_300_k_w_per_m_k": [0.876, 0.853, 0.919], "by_temperature_w_per_m_k": {"100 K": 0.407, "150 K": 0.575, "200 K": 0.709, "250 K": 0.809, "300 K": 0.883, "400 K": 0.978, "500 K": 1.03, "600 K": 1.06}}, "dielectric_response": {"method": "Perturbation theory in r²SCAN+rVV10 by our DFT code, on a shifted 2×2×2 mesh, with the ions' part from the harmonic modes at Γ. One soft mode can dominate that part in a cell.", "known_error": "These weren't themselves checked against measurements. In 356 oxide cells both constants were a median 2% above those of a method in VASP, whose static constant erred by about 25% against measured oxides. That one was 1.6 to 1.8 times too high for five of nine films with much La or Zr, and only 0.4 to 0.6 of the four highest measured constants, those of Nb₂O₅, SrTa₂O₆, LaLuO₃ and a bismuth borate.", "electronic_dielectric_constant": 4.44, "static_dielectric_constant": 23.9, "mean_born_charges_e": {"Al": 3.21, "Hf": 5.05, "O": -2.47, "Ti": 4.81}}, "run_times": ["r²SCAN+rVV10 relaxation, perturbation theory with a field and Allen–Feldman sums in our DFT code (103 atoms): 909 s on 16 vCPUs (AMD EPYC)."]}